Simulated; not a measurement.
{"formula": "MgAu3Zn4", "space_group": "Immm", "property": "Mössbauer parameters", "of": {"nucleus": "197Au"}, "method": {"name": "r²SCAN", "program": "dft", "known_error": "Those of linear gold(I) were 11 to 38% too small, and those of square-planar gold(III) up to 1.9 mm/s off, most of all where the measured one is near zero."}, "notes": ["Spin–orbit coupling is left out, which can move the gradients at and beside Au. In our tests it moved some heavy elements' by next to nothing, and Bi's in Bi₂Se₃ by over half.", "The line was fitted to shifts from −1.47 to +2.45 mm/s, so one outside that range may be further off."], "values": {"sites": {"Au1": {"isomer_shift_mm_per_s": null, "quadrupole_splitting_mm_per_s": -0.46, "Vzz_1e21_V_per_m2": -4.31, "asymmetry": 0.16, "Vzz_axis": "along c"}, "Au2": {"isomer_shift_mm_per_s": null, "quadrupole_splitting_mm_per_s": 0.74, "Vzz_1e21_V_per_m2": 6.5, "asymmetry": 0.7, "Vzz_axis": "along a"}}}, "structure": {"cell": {"a": 3.62, "b": 4.148, "c": 16.762}, "sites": [["Mg", "2a", 0, 0, 0], ["Au", "2c", 0.5, 0.5, 0], ["Au", "4j", 0.5, 0, 0.1368], ["Zn", "4i", 0, 0, 0.2536], ["Zn", "4j", 0.5, 0, 0.3771]], "relaxed_in": "r²SCAN", "starting_structure": "a calculated one from the Alexandria database"}, "ground_state": {"method": "r²SCAN", "program": "dft", "energy_above_hull_meV_per_atom": 33, "magnetic_order": "none"}, "notes_on_the_results": {"notes": ["The parameters are for atoms at rest. Velocities are for the γ ray of 77.3 keV. The splitting has the sign of eQVzz, for the ground level's tabulated quadrupole moment Q of +547 mb (Stone, IAEA, INDC(NDS)-0833, 2021). A site's number counts its element's sites in the structure's order.", "At Au1 the isomer shift comes out as +3.09 mm/s.", "At Au2 the isomer shift comes out as +2.78 mm/s.", "By Löwdin's projections in the DFT code, Au1's d orbitals hold 9.80 electrons, and dxy + dx²−y² − (dxz + dyz)/2 − dz² is +0.02, with z along the axis of Vzz; Au2's d orbitals hold 9.78 electrons, and dxy + dx²−y² − (dxz + dyz)/2 − dz² is −0.01, with z along the axis of Vzz. These counts move charge from anions to cations, so they compare only between sites with like neighbours, and to about 0.03 electron. A positive imbalance makes Vzz more positive, but uneven p orbitals, which aren't counted, often outweigh it.", "The isomer shift is against a source in Pt, from the density at the nucleus by a straight line that is fitted to the measured shifts of 12 sites. It misses those by nearly a fifth of their range, so the shift isn't given as a value.", "The remaining notes are on the crystal's structure and ground state.", "The crystal's relaxation began in space group C2/m with 8 atoms in the primitive cell, and ended within 0.03 Å of the higher symmetry of space group Immm."]}, "run_times": {"this_property": ["r²SCAN single point with electric field gradients (8 atoms, 3,125 k-points): 50 s on 16 vCPUs (Intel Xeon).", "r²SCAN single point with electric field gradients on a coarser k-mesh as a check (8 atoms, 1,600 k-points): 46 s on 4 vCPUs (Intel Xeon).", "r²SCAN single point (8 atoms, 675 k-points): 15 s on 16 vCPUs (AMD EPYC).", "Together these used 20 vCPU-minutes."]}}